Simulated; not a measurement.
{"formula": "Rb2WCl6", "space_group": "C2/m", "property": "effective masses", "method": {"name": "r²SCAN+U+rVV10 without spin–orbit coupling or phonons, as the bare bands' conductivity masses, averaged over each edge's carriers at 300 K", "program": "The DFT code and BoltzTraP2 26.3.1"}, "notes": ["A carrier's mass is the harmonic mean over directions.", "The distance to the next band is the least at one k-point, among the states within 0.1 eV of the edge.", "Spin–orbit coupling on its heavy atoms can change the masses markedly.", "The moments are held in their order, which a real crystal may have lost at 300 K. Another order, even of nearly the same energy, can halve or double a heavy mass.", "These masses can depend strongly on the U, and with the same U two codes differed by a quarter in one of our tests. Real carriers in such a crystal may hop as small polarons, which are left out.", "The remaining notes are on the crystal's structure and ground state.", "The magnetic orders were compared without spin–orbit coupling, which is strong on W, and can change which is lowest.", "r²SCAN+U+rVV10 can choose the wrong magnetic order, or give one to a crystal that really has none.", "With a U, an order of the d orbitals can distort a crystal far more than it really does."], "caution": "Some of these results are doubtful; see the notes after them.", "values": {"electron_mass_mₑ": 5.4, "electron_masses_by_direction_mₑ": {"along b": 3.1, "at 2° from c": 4.7, "at 2° from the normal to the bc plane": 49}, "electron_density_of_states_mass_mₑ": 4.4, "effective_density_of_conduction_states_at_300_K_per_cm3": 2.3e+20, "distance_to_the_next_conduction_band_of_its_spin_eV": 0.91, "hole_mass_mₑ": 4.7, "hole_masses_by_direction_mₑ": {"along b": 2.5, "along c": 4.6, "normal to the bc plane": 46}, "hole_density_of_states_mass_mₑ": 4.3, "effective_density_of_valence_states_at_300_K_per_cm3": 2.3e+20, "distance_to_the_next_valence_band_of_its_spin_eV": 0.06}, "structure": {"cell": {"a": 12.179, "b": 6.978, "c": 6.996, "beta": 124.64}, "sites": [["Rb", "4i", 0.2501, 0, 0.7505], ["W", "2a", 0, 0, 0], ["Cl", "4i", 0.2401, 0, 0.2405], ["Cl", "8j", 0.0001, 0.242, 0.2423]], "relaxed_in": "r²SCAN+U+rVV10 (U = 3 eV on W)", "starting_structure": "a measured one from the Crystallography Open Database"}, "ground_state": {"method": "r²SCAN+U+rVV10", "program": "dft", "energy_above_hull_meV_per_atom": 0, "magnetic_order": "antiferromagnetic"}, "notes_on_the_results": {"notes": ["The magnetic cell is twice as large as the crystal's primitive cell. That folds the bands, so the next band can be the same one, brought from another wavevector.", "The remaining notes are on the crystal's structure and ground state.", "The crystal's structure is within 0.1 Å of space group Fm-3m.", "The crystal's relaxation began in space group Fm-3m with 9 atoms in the primitive cell, and didn't keep that symmetry.", "The spins lie 7.0 Å or more apart and hardly couple, so they would be paramagnetic at all but the lowest temperatures.", "The gap in r²SCAN+U+rVV10 may be too narrow, but a U on Mo or W can also open a gap in a crystal that is really a metal."], "on_the_method": {"known_error": "We have no test on magnets or on bands as narrow as its electrons' and holes', whose masses depend strongly on the functional and the U, and whose real carriers often hop as small polarons."}}, "run_times": {"this_property": ["r²SCAN+U+rVV10 single point with band energies, 5 runs (18 atoms, 108 k-points, spin-polarised): from 14 s (bands at 33 k-points) to 58 s (bands at 320 k-points) on 16 vCPUs (AMD EPYC), summing to 3.4 min.", "BoltzTraP2, band interpolation and Boltzmann transport (18 atoms, 6 bands, 299 irreducible k-points): 3 s on 4 vCPUs (AMD EPYC).", "Together these used 54 vCPU-minutes."]}}